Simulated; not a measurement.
{"formula": "C12H10N4", "space_group": "P2_1/c", "property": "spin–orbit splittings at the band edges", "method": {"name": "r²SCAN with spin–orbit coupling", "program": "dft", "known_error": "In our tests on 11 semiconductors with no atom heavier than tellurium, r²SCAN's split-off energies were typically 5% under the measured ones (in Carrier and Wei, arXiv:cond-mat/0403409), while its gaps are usually too narrow, and its spin splittings have had only one test against measurement (Sakano et al., arXiv:1205.3005)."}, "notes": ["The bands, and so the gap, were made self-consistent with spin–orbit coupling, with no atom moved.", "The crystal has an inversion, which with time reversal keeps every level twofold, so no band's spins are split.", "Coordinates of k are in the reciprocal axes of the conventional cell.", "The remaining notes are on the crystal's structure and ground state.", "In a crystal of molecules, the gap in r²SCAN+rVV10 was typically 35 to 45% narrower than by G₀W₀ in our tests."], "values": {"r²SCAN_gap_without_the_coupling_eV": 2.4, "r²SCAN_gap_with_the_coupling_eV": 2.4, "valence_top_at": "zone-boundary point k = (0.5, 0, 0)", "conduction_bottom_at": "zone-boundary point k = (0.5, 0, 0)", "valence_spin_splitting_meV": 0, "valence_spin_splitting_coefficient_α_eV_Å": 0, "conduction_spin_splitting_meV": 0, "conduction_spin_splitting_coefficient_α_eV_Å": 0}, "structure": {"cell": {"a": 3.66, "b": 10.826, "c": 12.586, "beta": 89.9}, "sites": [["C", "4e", 0.0258, 0.2394, 0.1554], ["C", "4e", 0.1044, 0.2261, 0.2628], ["C", "4e", 0.2302, 0.0443, 0.1187], ["C", "4e", 0.2575, 0.1157, 0.2985], ["C", "4e", 0.3216, 0.0228, 0.2237], ["C", "4e", 0.3442, 0.1015, 0.4104], ["H", "4e", 0.0925, 0.6753, 0.8744], ["H", "4e", 0.0482, 0.1998, 0.8186], ["H", "4e", 0.2713, 0.5273, 0.5594], ["H", "4e", 0.3015, 0.1806, 0.4631], ["H", "4e", 0.4445, 0.5637, 0.748], ["N", "4e", 0.0865, 0.1507, 0.0837], ["N", "4e", 0.4668, 0.5019, 0.946]], "relaxed_in": "r²SCAN+rVV10", "starting_structure": "a measured one from the Crystallography Open Database"}, "ground_state": {"method": "r²SCAN+rVV10", "program": "dft", "energy_above_hull_meV_per_atom": 278, "magnetic_order": "none"}, "notes_on_the_results": {"notes": ["Without the coupling, neither edge is a threefold level that lies clear of the other bands, so no split-off energy is given.", "The remaining notes are on the crystal's structure and ground state.", "Its volume ends 8% smaller than in the measured structure from which it began. The calculation leaves out thermal and zero-point expansion."]}, "run_times": {"this_property": ["r²SCAN single point, 2 runs (52 atoms): 5 s (20 k-points) and 11 s (90 k-points) on 16 vCPUs (AMD EPYC).", "r²SCAN single point with band energies, 3 runs (52 atoms, 20 k-points): from 10 s (bands at 63 k-points) to 11 s (bands at 36 k-points) on 16 vCPUs (AMD EPYC), summing to 31 s.", "r²SCAN+SOC single point with band energies (52 atoms, 20 k-points, with a search for the band edges over many further k-points): 17 s on 16 vCPUs (AMD EPYC).", "Together these used 17 vCPU-minutes."]}}